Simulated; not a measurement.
{"formula": "RaCd2Sb2", "space_group": "P-3m1", "property": "refractive index and optical absorption", "method": {"name": "r²SCAN with spin–orbit coupling, by independent particles, with the shift that would give HSE06's gap without the coupling, and without excitons, local fields or phonons", "program": "dft"}, "notes": ["Optical spectrum by independent particles, in the DFT code with r²SCAN and spin–orbit coupling, on the structure that r²SCAN+rVV10 relaxed, without excitons, local fields or phonons. Each transition is smeared by 0.1 eV, which limits how well an onset is placed.", "The remaining notes are on the crystal's structure and ground state.", "Nearly all the compounds of Ra from which the hull is built are copies of like elements' compounds, so a missing competing phase is likelier than usual.", "With spin–orbit coupling a gap in r²SCAN+rVV10 is usually too narrow, so it needn't be nearer the real one than the gap without."], "caution": "Some of these results are doubtful; see the notes after them.", "values": {"refractive_index_at_589_nm": null, "onset_of_direct_absorption_at_1_per_μm_eV": null}, "structure": {"cell": {"a": 4.819, "c": 8.304}, "sites": [["Ra", "1a", 0, 0, 0], ["Cd", "2d", "1/3", "2/3", 0.3708], ["Sb", "2d", "1/3", "2/3", 0.7294]], "relaxed_in": "r²SCAN+rVV10", "starting_structure": "a guess, made by putting other elements into another crystal's structure, with its cell estimated from like compounds, by learned potentials and a fit to DFT's volumes"}, "ground_state": {"method": "r²SCAN+rVV10", "program": "dft", "energy_above_hull_meV_per_atom": 9, "magnetic_order": "none"}, "notes_on_the_results": {"notes": ["Since the unshifted direct gap with the coupling is so narrow, none of the figures in these notes is given as a value.", "Every transition is moved up by 0.25 eV, which without the coupling would make the least direct gap 0.51 eV, as in HSE06. The coupling narrows r²SCAN's least direct gap by 0.19 eV, to 0.07 eV, which the shift makes 0.32 eV. It narrows r²SCAN's band gap by 0.21 eV, and the same change turns the 0.50 eV in HSE06 into 0.28 eV.", "Averaged over polarisations, absorption reaches 1 per μm (10⁴ cm⁻¹) at 0.32 eV, which is 0.04 eV above the band gap of 0.28 eV, and 10 per μm at 1.73 eV. At 589 nm (2.10 eV) it is 23 per μm.", "Some polarisation reaches 1 per μm at 0.32 eV, and at 1.10 eV all of them do, a spread of 0.78 eV. By axis, it is first reached at 0.32 eV across c and 1.10 eV along c.", "Up to 7 eV, the mean ε₂, smoothed by 0.1 eV, has a peak of 17 at 3.2 eV.", "With the ions held, the mean permittivity is 14.97 in the static limit, for a long-wave index of 3.87 and a birefringence of 0.630. At 589 nm the mean refractive index is 4.34 (4.28 across c and 4.45 along c), with a birefringence of 0.163. That photon's energy lies above the direct gap, so the index there is the real part of a complex one, and can change fast with the wavelength. The mean index doesn't rise from 656 nm to 486, where it is 4.30 and 4.04, so it has no Abbe number.", "Sunlight (AM1.5G) offers 69.0 mA/cm² above the band gap of 0.28 eV, of which a film 500 nm thick on a mirror, with no reflection at its front, absorbs 64.0. With only the radiative loss of a perfect absorber with that gap, the film's efficiency would be 3.9%.", "Without the coupling, by the same functional and shift, absorption would reach 1 per μm at 0.72 eV, which is 0.22 eV above its band gap of 0.50 eV; the spread between polarisations would be 0.64 eV; at 589 nm the absorption would be 15 per μm and the index 4.42; the film's efficiency would be 12.4%.", "The shift exceeds the unshifted direct gap with the coupling, so the strength of the absorption near the edge is uncertain. With the coupling the unshifted direct gap is under 0.15 eV. In this sum one k-point at so narrow a gap stands for its whole cell of the mesh, or is missed, so the absorption near the edge and the permittivity can be out several times over.", "The remaining notes are on the crystal's structure and ground state.", "The crystal lies 9 meV per atom above another structure of this formula, one built by analogy with a form of BaZn₂Sb₂, in space group Pnma.", "In r²SCAN+rVV10, a gap as narrow as this crystal's is often half the real one, or less."], "on_the_method": {"known_error": "Our tests don't cover a spectrum that fails its checks."}}, "run_times": {"this_property": ["r²SCAN single point, 2 runs (5 atoms): 8 s (75 k-points) and 26 s (288 k-points) on 4 vCPUs (Intel Xeon).", "r²SCAN single point with band energies, 4 runs (5 atoms, 196 k-points): from 12 s (bands at 13 k-points) to 27 s (bands at 125 k-points) on 4 vCPUs (Intel Xeon), summing to 84 s.", "HSE06 single point with band energies, 2 runs (5 atoms, 144 k-points): 14 s (bands at 1 k-point) and 26 s (bands at 4 k-points) on 16 vCPUs (AMD EPYC).", "r²SCAN+SOC single point with band energies (5 atoms, 144 k-points, with a search for the band edges over many further k-points): 64 s on 16 vCPUs (Intel Xeon).", "r²SCAN+SOC ground state and band symmetries (5 atoms, 144 k-points): 34 s on 16 vCPUs (Intel Xeon).", "r²SCAN+SOC single point with independent-particle optics (5 atoms, 375 k-points, 10,125-point k-mesh for the optics, 70 empty bands): 27 min on 32 vCPUs (Intel Xeon).", "r²SCAN single point with independent-particle optics (5 atoms, 375 k-points, 10,125-point k-mesh for the optics, 35 empty bands): 99 s on 16 vCPUs (AMD EPYC).", "r²SCAN single point with independent-particle optics (5 atoms, 243 k-points, 35 empty bands, k·p interpolation between the k-points): 9.9 min on 4 vCPUs (Intel Xeon).", "Together these used 16 vCPU-hours."]}}